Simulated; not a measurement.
{"formula": "BiNi2FeO6", "space_group": "R3", "property": "band gap", "method": {"name": "HSE06, without phonons or spin–orbit coupling, but for the values that name the coupling", "program": "dft", "known_error": "In our tests on 44 magnetic insulators of 3d metals, HSE06 missed the measured gap, mostly an edge of absorption, by 0.7 eV on average, and was usually too wide."}, "notes": ["The least direct gap is taken within one spin.", "HSE06's band edges were sought on its k-mesh, at points where the ground state's bands lie at or near their edges, and where its own levels pointed to a narrower gap. So a place that symmetry doesn't fix is usually taken from those bands, and is only rough.", "That is with the moments along c, and is only an estimate, since a magnet's band edges may be other states in the two methods.", "Coordinates of k are in the reciprocal axes of the conventional cell.", "The remaining notes are on the crystal's structure and ground state.", "A non-collinear magnetic order, of which none was calculated, may be lower.", "r²SCAN+U can choose the wrong magnetic order, or give one to a crystal that really has none."], "structure": {"cell": {"a": 5.206, "c": 14.03}, "sites": [["Bi", "3a", 0, 0, 0], ["Ni", "3a", 0, 0, 0.2051], ["Ni", "3a", 0, 0, 0.7048], ["Fe", "3a", 0, 0, 0.4975], ["O", "9b", 0.0031, 0.693, 0.1052], ["O", "9b", 0.043, 0.367, 0.2698]], "relaxed_in": "r²SCAN+U (U = 2.4 eV on Ni and 2.5 eV on Fe)", "starting_structure": "a calculated one from the Alexandria database"}, "values": {"band_gap_eV": 1.79, "gap_type": "indirect", "valence_top_at": "near k = (0, 0, 0.59)", "conduction_bottom_at": "Γ", "least_direct_gap_eV": 1.88, "least_direct_gap_at": "near k = (0, 0, 0.1)", "band_gap_with_spin_orbit_eV": 1.81, "sizes_of_the_largest_moments_within_atomic_spheres_μB": {"Fe": 4.01, "Ni": 1.7, "O": 0.13}}, "ground_state": {"method": "r²SCAN+U", "program": "dft", "energy_above_hull_meV_per_atom": 26, "band_gap_eV": 0.93, "band_gap_with_spin_orbit_eV": 0.94, "magnetic_order": "ferrimagnetic"}, "notes_on_the_results": {"notes": ["At their nearest, the two edges' k-points lie 0.26 Å⁻¹ apart.", "Both edges belong to the majority spin.", "The gap with spin–orbit coupling is HSE06's, plus the 0.02 eV that the coupling adds to the gap in r²SCAN+U on this structure."]}, "run_times": {"this_property": ["HSE06 single point with band energies (10 atoms, 4×4×4 k-mesh, bands at 4 k-points, spin-polarised): 44 s on 16 vCPUs (AMD EPYC)."]}}